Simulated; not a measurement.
{"formula": "Y8Si3Te3S", "space_group": "R-3m", "property": "Bader charges", "method": {"name": "r²SCAN+rVV10, with Bader's analysis of the density", "program": "our DFT code", "known_error": "In our tests on over 100 crystals, our DFT code's and VASP's mean charges of an element differed by 0.01 e in the median, and by about 0.3 e at most, in perchlorates, where our DFT code's match a calculation with all the electrons."}, "notes": ["Sites are numbered by element in the order of the structure's list, and are given only where an element's atoms differ by 0.05 e or more.", "A Bader charge is not an oxidation state: in a salt it's usually smaller, and in an alloy it also counts how the atoms share the space.", "Our own script averages the atoms' charges, and gives any maximum of the density on a bond between two like atoms of a non-metal or metalloid to those atoms.", "Electrons between the atoms, as in an electride, count as an atom's unless the density has a maximum there.", "The values leave out spin–orbit coupling."], "structure": {"cell": {"a": 8.305, "c": 20.83}, "sites": [["Y", "6c", 0, 0, 0.2397], ["Y", "18h", 0.1633, 0.8367, 0.0928], ["Si", "9d", 0.5, 0, 0.5], ["Te", "9e", 0.5, 0, 0], ["S", "3b", 0, 0, 0.5]], "relaxed_in": "r²SCAN+rVV10", "starting_structure": "a calculated one from the Alexandria database"}, "values": {"mean_charges_e": {"Y": 1.61, "Si": -2.26, "Te": -1.49, "S": -1.58}, "charges_of_unlike_sites_e": {"Y1": 1.69, "Y2": 1.58}, "mean_basin_volumes_Å3": {"Y": 19.2, "Si": 36.1, "Te": 41.1, "S": 29.7}}, "ground_state": {"method": "r²SCAN+rVV10", "program": "our DFT code", "energy_above_hull_meV_per_atom": 86, "magnetic_order": "none"}, "run_times": {"this_property": ["Our DFT code, r²SCAN+rVV10 single point with Bader charges (15 atoms, 6×6×6 k-mesh): 15 s on 16 vCPUs (AMD EPYC)."]}}